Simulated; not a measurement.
{"formula": "KPbFe2Cl8", "space_group": "P1", "property": "effective masses", "method": {"name": "r²SCAN+U+rVV10 without spin–orbit coupling or phonons, as the bare bands' conductivity masses, averaged over each edge's carriers at 300 K", "program": "The DFT code and BoltzTraP2 26.3.1"}, "notes": ["A carrier's mass is the harmonic mean over directions.", "The distance to the next band is the least at one k-point, among the states within 0.1 eV of the edge.", "The moments are held in their order, which a real crystal may have lost at 300 K. Another order, even of nearly the same energy, can halve or double a heavy mass.", "Values are capped at 50 mₑ. A heavier mass is only rough, and the interpolation's noise can make it far too light.", "These masses can depend strongly on the U, and with the same U two codes differed by a quarter in one of our tests. Real carriers in such a crystal may hop as small polarons, which are left out.", "The remaining notes are on the crystal's structure and ground state.", "In our tests on five chlorides and bromides, the gap in r²SCAN with a U was up to 1.5 eV too narrow.", "r²SCAN+U+rVV10 can choose the wrong magnetic order, or give one to a crystal that really has none.", "With a U, an order of the d orbitals can distort a crystal far more than it really does."], "caution": "Some of these results are doubtful; see the notes after them.", "values": {"electron_mass_mₑ": "over 50", "electron_masses_by_direction_mₑ": {"at 17° from the normal to the ac plane": "over 50", "at 25° from a": "over 50", "at 13° from [101]": "over 50"}, "electron_density_of_states_mass_mₑ": 25, "effective_density_of_conduction_states_at_300_K_per_cm3": 3.1e+21, "distance_to_the_next_conduction_band_of_its_spin_eV": 0.04, "hole_mass_mₑ": "over 50", "hole_masses_by_direction_mₑ": {"along a": 21, "at 2° from the normal to the ac plane": "over 50", "normal to the ab plane": "over 50"}, "hole_density_of_states_mass_mₑ": 16, "effective_density_of_valence_states_at_300_K_per_cm3": 1.6e+21, "distance_to_the_next_valence_band_of_its_spin_eV": 0.84}, "structure": {"cell": {"a": 5.226, "b": 6.69, "c": 10.251, "alpha": 88.97, "beta": 89.56, "gamma": 68.65}, "sites": [["K", "1a", 0, 0, 0], ["Pb", "1a", 0.0124, 0.9814, 0.5318], ["Fe", "1a", 0.2061, 0.4105, 0.2663], ["Fe", "1a", 0.6841, 0.6266, 0.755], ["Cl", "1a", 0.1149, 0.763, 0.2666], ["Cl", "1a", 0.153, 0.6783, 0.7374], ["Cl", "1a", 0.3544, 0.2822, 0.4666], ["Cl", "1a", 0.3655, 0.2741, 0.0748], ["Cl", "1a", 0.6185, 0.7576, 0.5378], ["Cl", "1a", 0.6273, 0.7315, 0.9649], ["Cl", "1a", 0.819, 0.3471, 0.2731], ["Cl", "1a", 0.8381, 0.2488, 0.7435]], "relaxed_in": "r²SCAN+U+rVV10 (U = 2.5 eV on Fe)", "starting_structure": "a calculated one from the Alexandria database"}, "ground_state": {"method": "r²SCAN+U+rVV10", "program": "dft", "energy_above_hull_meV_per_atom": 69, "magnetic_order": "antiferromagnetic"}, "notes_on_the_results": {"notes": ["Electrons: 560 mₑ at 17° from the normal to the ac plane, 1200 at 25° from a and 2100 at 13° from [101], with a harmonic mean of 980. Their density-of-states mass, with all bands and valleys, is 25.0 mₑ. At the edge's own wavevector, the next band of its spin lies 0.06 eV higher. Among the states within 0.1 eV of the edge, that vertical distance falls to about 0.04 eV.", "Holes: 21.3 mₑ along a, 840 at 2° from the normal to the ac plane and 5500 normal to the ab plane, with a harmonic mean of 62. Their density-of-states mass, with all bands and valleys, is 16.2 mₑ. At the edge's own wavevector, the next band of its spin lies 0.92 eV lower. Among the states within 0.1 eV of the edge, that vertical distance falls to about 0.84 eV.", "The magnetic cell is twice as large as the crystal's primitive cell. That folds the bands, so the next band can be the same one, brought from another wavevector.", "The remaining notes are on the crystal's structure and ground state.", "The crystal's relaxation began in space group C2/m with 12 atoms in the primitive cell, and didn't keep that symmetry."], "on_the_method": {"known_error": "We have no test on magnets or on bands as narrow as its electrons' and holes', whose masses depend strongly on the functional and the U, and whose real carriers often hop as small polarons."}}, "run_times": {"this_property": ["r²SCAN+U+rVV10 single point with band energies, 4 runs (24 atoms, 72 k-points, spin-polarised): from 58 s (bands at 50 k-points) to 5.0 min (bands at 320 k-points) on 16 vCPUs, summing to 11 min.", "BoltzTraP2, band interpolation and Boltzmann transport (24 atoms, 12 bands, 50 irreducible k-points): 4 s on 4 vCPUs (AMD EPYC).", "Together these used 2.8 vCPU-hours."]}}